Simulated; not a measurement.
{"film": "amorphous In–Ga–Zn oxide (In:Ga:Zn = 1:3:6)", "defect": "one added H", "method": "Plane-wave PAW DFT in VASP 6.6.1, with the potentials In_d, Ga_d_GW, Zn, O and H, at 450 eV, in a periodic amorphous cell of about 72 metal atoms, made self-consistent at the one k-point (¼, ¼, ¼). Each run begins with a rough one in PBEsol, which in a charged cell gives a BRMIX warning, as it starts from neutral atoms. Every run is a single point at a structure that r²SCAN relaxed in our DFT code, in a cell that a learned potential had quenched. A defect's structure is a minimum from a search about one site. It needn't be the lowest there, nor its charge the stable one. The cell has one defect for about 100 O, and a uniform background cancels any charge. Its O are matched to the perfect film's by the least movement, which also names any vacant site, and a distance from the defect is from the nearest of that site and its H. r²SCAN and LAK are meta-GGAs, and HSE06 is a screened hybrid. A shift is a core electron's binding energy, as XPS sees it, less its element's mean in the perfect cell. An initial-state shift has no hole, and is that of the depth of r²SCAN's 1s level, for the metals too. A shift with the hole comes from the cost in total energy of taking an electron from one atom's O 1s, In 3d, Ga 2p or Zn 2p shell and out of the cell, while the valence electrons relax, without spin, and the atoms and the other core electrons are held. That cost less the 1s level's depth is set against its mean over eight O, or two atoms of that metal, drawn at random from the perfect cell, and the difference is added to the initial-state shift. A defect's cell is aligned with the perfect one on the levels of the half of the atoms that lie furthest from the defect. The atoms described are any hydroxyl's O, the nearest metal to any H on metal and, where electrons are trapped, the nearby metal or pair of metals whose spheres gain most s electrons in r²SCAN. Beside an H, those must also match the metals that hold the electrons in our DFT code. If that leaves no O or no metal, the most changed one is added, which is that within 4 Å whose 1s level the defect moves most, up or down. In, Ga and Zn count as bonded to O within 2.65, 2.35 and 2.5 Å, and to H within 2.45, 2.2 and 2.25, and H to O within 1.3.", "film's_making": "The film is modelled by 8 cubic, periodic and stoichiometric cells of 154 atoms, with no surface and no hydrogen of their own. A learned potential cooled each from a melt, at 10 K/ps from 1,900 to 700 K, at no pressure. r²SCAN relaxed the cells to zero pressure, though a cube keeps a shear stress of about 1 GPa, and aged them: it put a vacancy (neutral, and +2) or a proton at each O, or a hydride beside each metal atom, relaxed, undid that and relaxed again, and kept any form that was over 0.04 eV lower with no O–O or metal–metal bond. A wider search can still find lower ones. A sputtered or ALD film isn't made so, and its structure may differ.", "known_errors": "An initial-state shift can have the wrong sign beside a defect: in our first 450 or so defects, r²SCAN's hole added 0.4 to 1.0 eV at a hydroxyl, and took 0.3 to 1.0 eV from a metal with trapped electrons, 0.2 ± 0.1 from a hydride's metal and 0.1 ± 0.2 from an O beside a vacancy. Beside a charged defect that was alone, with no free carriers, the shifts would be roughly 0.2 eV higher for each positive charge and lower for each negative one, which can be 100% of them, and that isn't added. The few drawn atoms leave the zero of the shifts with a hole unsure by about 0.04 eV, or 8% of a shift of 0.5 eV. In five defects' cells, a cutoff of 600 eV or four k-points moved r²SCAN's shifts by at most 0.01 eV, or 2% of their mean size. Between gases, such shifts were within about 5% of those of PySCF with all electrons, though each metal had only two or three gases. No larger cell was tried, and no second code has repeated a film.", "lab_check": "Against hydroxyls' measured O 1s shifts in eight crystalline hydroxides and oxyhydroxides, r²SCAN's were 14% (0.16 eV) off on average, mostly too small, which passes our bar of 25%. LAK's and HSE06's were 12% off. In amorphous InGaZnO₄, ZnGa₂O₄ and ZnAl₂O₄, seven separations of O 1s from a metal's line, less the same in that metal's own oxide, were 92% (0.23 eV) off in r²SCAN, which misses that bar, though the sources themselves scatter by 0.1 to 0.3 eV. The shifts of metal–metal bonds in GaSe and InSe had the right sign and were 33% too small, but are too few for a test. No shift at a vacancy or a hydride was checked.", "series": "XPS shifts: added H atoms in amorphous In–Ga–Zn oxide (In:Ga:Zn = 1:3:6)", "cell": {"name": "cell 4, site 91", "atoms_with_no_defect": "In7 Ga21 Zn42 O84", "side_Å": 12.47, "film's_density_g/cm³": 5.44}, "charge": "−1", "hydrogen_is": "a hydroxyl", "atoms_within_4_Å_of_the_defect_or_described_below,_by_their_numbers_in_this_cell,_xyz_in_Å": "H 154: 0.00 0.00 0.00; O 87: -0.94 -0.34 -0.03; O 102: 1.42 0.71 0.27; Zn 57: -1.75 0.38 1.67; O 91: 0.27 -0.14 -2.60; Zn 28: 0.71 2.17 1.40; In 3: -1.73 0.05 -2.05; In 4: 1.36 1.62 -1.69; In 5: -1.17 -2.37 0.93; O 106: -0.74 2.20 -1.59; Zn 56: 1.03 -1.85 -1.97; In 6: 2.66 -0.99 0.65; O 134: -0.64 -2.68 -1.38; O 104: -0.36 1.27 2.79; O 71: -0.33 -1.56 2.66; O 97: -2.47 2.04 1.02; O 103: -2.93 -1.16 1.46; O 78: 2.58 -2.25 -0.99; Zn 63: 0.80 -0.07 3.51; Zn 62: -1.82 3.27 -0.29; O 110: 3.20 0.72 -2.14; Zn 38: 2.82 -2.43 2.79", "about_this_form": ["Its H is bonded as at charge +1, and metals nearby trap the two further electrons. Except in Ga-rich films with no In, such forms nearly always lie over their site's form at +1 in HSE06, even with the Fermi level at the conduction edge.", "The film doesn't go back once this defect is undone, so its changes include a lasting rearrangement."], "atoms": [{"line": "O 1s of atom 87", "is": "a hydroxyl's O", "neighbours_(and_how_many_O_each_metal_has)": "Zn at 2.02 Å (4 O), In at 2.20 Å (6 O), In at 2.26 Å (6 O); H at 1.002 Å", "from_the_defect_Å": 1.0, "in_the_perfect_film": "Zn at 1.97 Å (4 O), In at 2.13 Å (6 O), In at 2.15 Å (5 O)", "moved_from_there_Å": 2.15, "initial-state_shift_in_r²SCAN_eV": 0.23, "of_which_the_change_from_the_perfect_film_eV": 0.57, "shift_with_the_hole_eV": {"r²SCAN": 0.62, "LAK": 0.73, "HSE06": 0.62}}, {"line": "In 3d of atom 6", "is": "a metal with a share of the trapped electrons", "neighbours": "O at 2.07, 2.14 and 2.23 Å; nearest metal Zn at 2.59 Å", "from_the_defect_Å": 2.91, "in_the_perfect_film": "O at 2.04, 2.07, 2.15, 2.22 and 2.25 Å; nearest metal Zn at 3.00 Å", "moved_from_there_Å": 0.7, "s_electrons_gained_in_r²SCAN": 0.16, "initial-state_shift_in_r²SCAN_eV": 0.38, "of_which_the_change_from_the_perfect_film_eV": 0.44, "shift_with_the_hole_eV": {"r²SCAN": -0.02, "LAK": -0.06, "HSE06": -0.06}}, {"line": "Zn 2p of atom 38", "is": "a metal with a share of the trapped electrons", "neighbours": "O at 1.99, 2.00 and 2.00 Å; nearest metal In at 2.59 Å", "from_the_defect_Å": 4.65, "in_the_perfect_film": "O at 1.92, 1.97, 2.00 and 2.13 Å; nearest metal Zn at 2.87 Å", "moved_from_there_Å": 0.28, "s_electrons_gained_in_r²SCAN": 0.06, "initial-state_shift_in_r²SCAN_eV": 0.68, "of_which_the_change_from_the_perfect_film_eV": 0.57, "shift_with_the_hole_eV": {"r²SCAN": 0.09, "LAK": 0.01, "HSE06": 0.05}}], "other_atoms_within_4_Å": {"columns": "the atom (and its neighbours), its distance from the defect in Å, its initial-state shift in r²SCAN, and the change in that from the perfect film, in eV", "rows": ["O 102 (In2Zn, was InZn2) 1.62 -0.07 0.49", "Zn 57 (4 O) 2.45 -0.23 -0.46", "O 91 (In2GaZn) 2.62 -0.14 -0.04", "Zn 28 (4 O) 2.68 0.09 0.34", "In 3 (6 O) 2.68 0.21 -0.23", "In 4 (6 O) 2.71 -0.39 -0.07", "In 5 (6 O, was 5 O) 2.80 -0.02 0.03", "O 106 (In2GaZn) 2.82 -0.38 0.14", "Zn 56 (4 O) 2.89 -0.28 0.02", "O 134 (InGaZn2) 3.08 -0.58 -0.21", "O 104 (Zn4) 3.08 0.43 0.39", "O 71 (InZn2, was InZn3) 3.11 -0.88 -0.49", "O 97 (InZn2) 3.36 -0.56 0.05", "O 103 (InGaZn, was In2GaZn) 3.47 -0.36 -1.02", "O 78 (InZn2) 3.56 -0.48 -0.04", "Zn 63 (4 O, was 5 O) 3.60 0.24 0.65", "Zn 62 (4 O) 3.75 -0.30 0.01", "O 110 (InZn2, was In2Zn2) 3.92 -0.68 -0.98"]}, "initial-state_shifts_in_r²SCAN_of_the_cell's_83_O_other_than_a_hydroxyl's": {"mean_change_from_the_perfect_film_of_the_10_within_4_Å_eV": -0.17, "greatest_eV": {"here": 0.78, "at_the_same_sites_in_the_perfect_film": 0.88}, "number_over_+0.8_eV": {"here": 0, "at_the_same_sites_in_the_perfect_film": 1}}, "rough_addition_to_the_shifts_beside_the_defect_if_it_were_alone,_with_no_background_or_free_carriers,_as_a_point_charge_in_the_film's_calculated_static_permittivity_eV": -0.24, "mean_seconds_for_one_hole_on_16_vCPUs,_with_the_last_two_starting_from_r²SCAN's_orbitals": {"the start in PBEsol": 280, "r²SCAN": 421, "LAK": 564, "HSE06": 3017}, "run_times": ["r²SCAN ground state, with core levels and field gradients, in VASP, 2 runs (154 to 155 atoms): 477 to 484 s each on 16 vCPUs (AMD EPYC, Intel Xeon).", "single points with a core hole in r²SCAN, then LAK, then HSE06, in VASP, 3 runs (155 atoms): 3,994 to 4,515 s each on 16 vCPUs (AMD EPYC).", "LAK ground state, with core levels and field gradients, in VASP (155 atoms): 873 s on 16 vCPUs (AMD EPYC).", "HSE06 ground state, with core levels and field gradients, in VASP (155 atoms): 3,317 s on 16 vCPUs (Intel Xeon)."]}